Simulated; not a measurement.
{"formula": "La3As2", "space_group": "P-3m1", "property": "a calculation that gave no result", "of": {"calculation": "the spins' linear response", "settings": {"transition": "Curie", "functional": "r2SCAN"}}, "method": {"name": "the spins' linear response, for the crystal as relaxed in r²SCAN+rVV10", "program": "dft"}, "notes": ["The remaining notes are on the crystal's structure and ground state.", "r²SCAN+rVV10 can give a metal moments that are too large, or that the real one lacks, and can choose the wrong order."], "structure": {"cell": {"a": 4.29, "c": 10.496}, "sites": [["La", "1a", 0, 0, 0], ["La", "2d", "1/3", "2/3", 0.3324], ["As", "2d", "1/3", "2/3", 0.8262]], "relaxed_in": "r²SCAN+rVV10", "starting_structure": "a calculated one from the Open Quantum Materials Database"}, "ground_state": {"method": "r²SCAN+rVV10", "program": "dft", "energy_above_hull_meV_per_atom": 79, "magnetic_order": "ferromagnetic"}, "notes_on_the_results": {"notes": ["The calculation in r²SCAN gave no ordering temperature. The response couldn't be completed, as happens where a moment dies on the finer mesh or the state is unstable, so there are no values."]}, "run_times": {"this_calculation": ["r²SCAN single point (5 atoms, 144 k-points, spin-polarised, light settings): 22 s on 4 vCPUs (Intel Xeon).", "r²SCAN single point with exchange couplings, stopped by an error (5 atoms, 576 k-points, spin-polarised): 56 s on 16 vCPUs (Intel Xeon).", "Together these used 16 vCPU-minutes."]}}